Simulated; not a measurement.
{"formula": "PbNb2O6", "space_group": "R3", "property": "relaxed structure and formation energy", "method": {"name": "r²SCAN", "program": "dft", "known_error": "On oxides and halides in our tests, it missed measured formation enthalpies by 0.07 eV per atom and volumes by 1% on average. Its competing phases and elements may have used any of our builds. Put on one zero, their energies agreed within 0.13 meV per atom in nine of ten, but about one magnetic run in fifty ended in another state."}, "notes": ["A learned potential took the relaxation's first steps, and DFT finished it. No distortion of lower symmetry was looked for, except any that an order of spins or orbitals brings, so the crystal may be unstable against one.", "The values with spin–orbit coupling rest on a further run, with no atom moved. All the others leave it out. In our tests on four compounds of Pb, formation energies lay 0.12 eV per atom below measured enthalpies on average without the coupling, and 0.03 below with it.", "The hull is built from a list of measured and predicted phases of these elements, in the same method. Most of those were relaxed by a learned potential and then loosely by DFT, which in a few left the potential's cell as it was.", "In our tests the cohesive energies of 22 transition metals missed by 0.4 eV per atom on average, and a compound carries its elements' errors in proportion.", "Without spin–orbit coupling, which lowers free atoms of Tl, Pb, Bi and Po, the cohesive energy is too high.", "A label such as Pb1 counts that element's sites, in the structure's order.", "The crystal's structure is within 0.1 Å of space group R-3.", "The formation energy is relative to fcc Pb, bcc Nb and O₂ molecules.", "In a wide-gap oxide of Ti, V, Nb, Ta, Mo or W, the gap in r²SCAN is typically 0 to 15% below the measured edge of absorption, by our tests."], "structure": {"cell": {"a": 10.515, "c": 11.62}, "sites": [["Pb", "3a", 0, 0, 0], ["Pb", "3a", 0, 0, 0.3177], ["Pb", "3a", 0, 0, 0.6392], ["Nb", "9b", 0.0043, 0.6526, 0.838], ["Nb", "9b", 0.0186, 0.3377, 0.1352], ["O", "9b", 0.0017, 0.2806, 0.3173], ["O", "9b", 0.0283, 0.5143, 0.4545], ["O", "9b", 0.0546, 0.669, 0.9892], ["O", "9b", 0.0951, 0.1908, 0.1304], ["O", "9b", 0.1808, 0.362, 0.5184], ["O", "9b", 0.1917, 0.0962, 0.5099]], "relaxed_in": "r²SCAN", "before_relaxation": {"source": "a calculated one from the Materials Project", "space_group": "R3", "cell": {"a": 10.577, "c": 11.659}, "sites": [["Pb", "3a", 0, 0, 0], ["Pb", "3a", 0, 0, 0.3135], ["Pb", "3a", 0, 0, 0.6428], ["Nb", "9b", 0.0038, 0.6526, 0.8401], ["Nb", "9b", 0.0189, 0.3376, 0.1377], ["O", "9b", 0.001, 0.2767, 0.319], ["O", "9b", 0.0295, 0.515, 0.4542], ["O", "9b", 0.0582, 0.6705, 0.9922], ["O", "9b", 0.094, 0.1885, 0.1319], ["O", "9b", 0.1817, 0.3645, 0.5225], ["O", "9b", 0.1921, 0.0964, 0.515]]}}, "values": {"formation_energy_eV_per_atom": -2.603, "energy_above_hull_meV_per_atom": 0, "cohesive_energy_eV_per_atom": 6.24, "band_gap_eV": 3.17, "gap_is_direct": false, "least_direct_gap_eV": 3.2, "density_g_per_cm3": 6.57, "volume_Å3_per_atom": 13.74, "magnetic_order": "none", "formation_energy_with_spin_orbit_eV_per_atom": -2.568, "band_gap_with_spin_orbit_eV": 3.15, "least_direct_gap_with_spin_orbit_eV": 3.18, "dimensions_of_bonding": 3, "is_polar": false, "nearest_neighbours_Å": {"Nb–O": 1.82, "Pb–O": 2.3}, "neighbours": {"Pb1 and Pb3": "3 O at 2.30 to 2.31 Å [PbO₃ trigonal pyramid]", "Pb2": "12 O (3 at 2.79, 3 at 2.83 and 6 at 2.94 Å) [PbO₁₂ cuboctahedron]", "Nb1 and Nb2": "6 O at 1.82 to 2.18 Å [NbO₆ octahedron, uneven bonds, angles 79 to 99°]", "O1 and O3": "2 Nb (1 at 1.82 and 1 at 2.18 Å) (152° apart) and 1 Pb at 2.94 Å", "O2 and O5": "2 Nb at 1.92 to 1.94 Å (147° apart)", "O4 and O6": "2 Nb at 2.06 to 2.08 Å (101° apart) and 2 Pb (1 at 2.30 to 2.31 and 1 at 2.79 to 2.83 Å)"}, "shortest_distances_of_other_pairs_Å": {"Nb–Nb": 3.19, "Pb–Pb": 3.69, "Pb–Nb": 3.79}, "lowest_mixture_of_other_formulas": [{"formula": "Pb3Nb4O13", "space_group": "Pmma", "share_of_atoms": 0.741, "formation_energy_eV_per_atom": -2.487, "structure_is_from": "the Materials Project"}, {"formula": "Nb2O5", "space_group": "C2/c", "share_of_atoms": 0.259, "formation_energy_eV_per_atom": -2.889, "structure_is_from": "the Materials Project"}], "energy_above_that_mixture_meV_per_atom": -12}, "measured": ["Measured on PbNb2O6 (phase not stated): density 6.6 g/cm³ (298 K).", "Measured on PbNb2O6 (changbaiite, R3m): density 6.48 g/cm³.", "Measured on Nb2PbO6 (R3m): volume 13.62 Å³/atom (diffraction)."], "notes_on_the_results": {"notes": ["Through their 3 O, Pb1 and Pb3 each share a face with 1 Pb, and corners with 6 Nb. Through its 12 O, Pb2 shares faces with 2 Pb, and edges with 12 Nb. Through its 6 O, each Nb shares edges with 2 Pb and 1 Nb, and corners with 2 Pb and 4 Nb (Nb–O–Nb 147 to 152°).", "Another structure of this formula, one built by analogy with a form of SnNb₂O₆, in space group C2/c, lies 4 meV per atom below the crystal, which counts as a tie, and its volume is about 4% smaller.", "No moments survive from a start with parallel spins.", "The band gap is indirect, from the zone-boundary point k = (0.5, 0, 0.5) to the zone-boundary point k = (0.5, 0.5, 0). The least direct gap lies at a point near k = (0.32, 0.34, 0.49). Here k is in the reciprocal axes of the conventional cell."]}, "run_times": {"relaxation_and_ground_state": ["The learned potential PET-MAD, first guess at the structure, which DFT may not use (27 atoms): 13 s on 4 vCPUs (Intel Xeon).", "r²SCAN single point, 2 runs (27 atoms): 18 s (3×3×3 k-mesh) and 28 s (32 k-points, spin-polarised) on 4 vCPUs (AMD EPYC).", "r²SCAN relaxation, 2 runs (27 atoms): 21 s (5×5×5 k-mesh, 2 steps) and 29 s (32 k-points, 11 steps) on 16 vCPUs (AMD EPYC).", "r²SCAN single point with band energies, 2 runs (27 atoms, 32 k-points): 13 s (bands at 31 k-points) and 34 s (bands at 34 k-points) on 16 vCPUs.", "r²SCAN+SOC single point with band energies (27 atoms, 3×3×3 k-mesh, bands at 12 k-points): 23 s on 16 vCPUs (AMD EPYC).", "Together these used 36 vCPU-minutes."]}}